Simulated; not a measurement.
{"material": "amorphous SiO₂/largely crystalline HfO₂ with an oxide layer of 75% Lu and 25% Al", "family": "dipole layers between amorphous silica and largely crystalline hafnia", "design": {"dopant": "Al", "codopant": "Lu", "share": 75}, "added_cations_1e14_per_cm2": {"Al": 1.81, "Lu": 5.44}, "method": "Learned potentials made this structure. NEP89 quenched the two films, and PET-MAD relaxed them, and then, with every mass set to 25 u, melted the middle of the stack at 5000 K, held it at 3200 K for 4.5 ps, cooled it to 1400 K in 9 ps and then to 100 K, and relaxed it. r²SCAN at 500 eV (PAW, Γ point, dipole correction) then relaxed it for up to 12 steps, towards 0.12 eV/Å. Atoms tagged 0 stayed where the potentials put them, and those tagged 2 moved as one body. The undoped stacks' and crystalline oxides' values were calculated beforehand in the DFT code, with the same PAW files. A threshold shift is the vacuum step of a blank, which is the same stack with a layer of HfO₂, less this stack's.", "check_against_measurements": "This method missed its check: for six elements, differences between mean shifts were 0.32 V off, where 0.25 was allowed and predicting no change gives 0.44. That supports a large change's direction, and not its size. The other quantities are unchecked. Measured with Al alone, in other stacks: +40 mV for each 10¹⁴/cm² (Suarez-Segovia et al., IEEE Electron Device Letters), and +0.12 V for 0.56 nm of its oxide (Zheng et al., IEEE Transactions on Electron Devices, 2022). No measured shift was compared for Lu.", "limits": "There is no silicon channel, gate metal or fixed charge, and the layer was put at the interface by hand. The potentials have no explicit long-range electrostatics. PET-MAD's energies favour large dipoles more than r²SCAN's do, so it probably exaggerates differences between layers. The slab's free faces can set its gap. The melt's height is fixed by an assumed volume for each oxide, which the added thickness mostly repeats.", "note": "This is one small glass. Its step scatters from glass to glass by 0.6 to 1.2 V, depending on the layer, so only the mean of many is a prediction. A state's shares are as the DFT code divides it among the atoms, and another division would give other shares.", "zero_of_the_shifts": "The blank only adds HfO₂ to HfO₂, which should shift nothing, yet its vacuum step lies 0.26 ± 0.05 V from that of the stack with no layer, for an unknown cause. So the zero of these shifts is unsure by about that much, and those from the blank were mostly more negative than the measured ones. This layer's mean shift is negative from the blank and positive from the stack with no layer, so the calculation doesn't show which way it moves a threshold.", "threshold_shift_of_all_cells_V": {"mean": -0.116, "standard_error": 0.075, "cells": 128, "mean_from_the_stack_with_no_layer": 0.149}, "r2SCAN": {"vacuum_step_hafnia_less_silica_eV": -0.814, "slab_gap_eV": 3.977, "highest_filled_state_shares": {"Si": 0.0, "O": 0.92, "Hf": 0.03, "Lu": 0.04, "Al": 0.0}, "lowest_empty_state_shares": {"Si": 0.0, "O": 0.4, "Hf": 0.59, "Lu": 0.01, "Al": 0.0}, "threshold_shift_V": -1.278, "largest_force_left_eV_per_angstrom": 0.218, "dopants": {"Al": {"effective_coordination_number": 3.98, "oxygen_bond_angstrom": 1.788, "share_of_its_oxygens_on_Si": 0.14, "share_of_its_oxygens_on_Hf": 0.43}, "Lu": {"effective_coordination_number": 5.26, "oxygen_bond_angstrom": 2.237, "share_of_its_oxygens_on_Si": 0.4, "share_of_its_oxygens_on_Hf": 0.63}}, "Si_O_Si_bridges": 43, "oxygens_on_one_Si": 10, "O_O_bonds": 0}, "structure_from_the_learned_potentials": {"cell_angstrom": [10.5, 10.5, 29.0], "elements": "Si O Si Si Si O O O O Si O O Si O O O O O Si O O Si O O Si Si O Si O Si O O O O Si O O Si O Si O O O Si Si O Si Si Si O Si O O O Si O O O O O O O O Si O O O O O Si O O O Hf Hf Hf Hf Hf Hf O Hf O Hf O O O O O Hf Hf O O O O Hf O O O Hf O O O O O Hf O O O O Hf Hf Hf Hf O O O O O O O O Hf O Hf O O O Hf O O O O Hf O O O O Hf O Hf O O Hf O O Lu O Al O O Lu O O Lu O O Lu O O Lu Lu O Al O", "tags": "11110110001110111110001100100110001001000111100100111100011001000011011112122121111121212221122221111212121121221211221111211221112211222222122211111111111111111111", "positions_angstrom": [[0.762, 9.344, 15.289], [8.611, 6.931, 20.075], [7.078, 7.915, 12.022], [2.693, 7.974, 9.387], [8.864, 7.868, 6.42], [10.232, 1.701, 11.74], [1.873, 8.006, 10.877], [5.533, 2.681, 6.757], [7.373, 4.471, 6.117], [2.384, 2.802, 8.972], [4.219, 7.15, 14.67], [9.218, 3.738, 10.34], [5.266, 5.418, 11.75], [10.433, 10.126, 8.648], [7.8, 0.385, 12.121], [8.69, 1.016, 9.861], [9.907, 7.395, 10.095], [3.262, 1.625, 9.738], [8.39, 7.363, 9.469], [9.747, 3.645, 5.468], [7.304, 3.575, 8.561], [9.928, 2.061, 5.848], [5.989, 9.036, 12.457], [2.117, 8.519, 15.084], [4.35, 5.27, 8.877], [6.373, 3.944, 7.267], [3.518, 9.38, 9.525], [0.784, 9.171, 7.636], [3.167, 4.187, 8.758], [9.552, 7.341, 13.885], [0.519, 4.168, 12.233], [6.188, 0.344, 5.738], [8.029, 0.079, 7.584], [1.421, 7.861, 8.321], [0.049, 3.19, 11.1], [2.064, 2.247, 7.509], [4.922, 0.519, 8.091], [4.35, 0.608, 14.476], [10.311, 8.581, 6.499], [8.949, 4.845, 6.25], [3.718, 6.763, 8.956], [0.299, 7.537, 12.764], [10.093, 9.655, 11.361], [8.53, 4.464, 9.112], [4.27, 0.364, 9.566], [1.906, 10.106, 6.952], [2.13, 1.106, 6.376], [9.211, 0.529, 11.315], [5.07, 1.144, 6.591], [5.334, 5.141, 7.608], [6.172, 0.154, 12.199], [6.498, 6.433, 12.021], [5.345, 0.445, 10.813], [7.887, 5.853, 9.628], [7.746, 10.481, 5.978], [3.649, 1.097, 5.792], [9.071, 6.394, 5.744], [5.186, 4.972, 10.218], [3.693, 10.061, 13.444], [9.815, 1.931, 7.477], [0.899, 1.515, 5.377], [5.761, 1.044, 13.553], [9.45, 4.824, 7.807], [9.256, 0.728, 8.416], [8.181, 7.773, 7.904], [7.981, 8.925, 5.538], [3.918, 6.192, 12.296], [8.906, 2.59, 13.922], [8.751, 1.072, 5.261], [0.238, 8.176, 11.24], [7.526, 8.287, 10.491], [1.095, 3.016, 9.873], [3.676, 9.911, 18.397], [6.981, 9.08, 23.31], [4.177, 5.224, 14.203], [8.731, 6.496, 22.211], [5.229, 1.244, 22.209], [4.922, 1.253, 17.872], [5.229, 6.493, 22.212], [2.396, 4.454, 14.494], [7.415, 10.456, 19.626], [0.114, 6.809, 18.088], [6.77, 7.091, 18.756], [5.811, 4.762, 15.298], [1.728, 10.375, 23.68], [9.223, 9.469, 19.018], [10.484, 5.087, 21.732], [1.767, 6.82, 20.12], [10.48, 9.083, 23.311], [1.729, 6.494, 22.216], [10.476, 10.336, 21.727], [2.949, 1.744, 17.53], [1.457, 9.272, 19.598], [3.478, 10.332, 21.725], [10.48, 3.83, 23.313], [6.981, 2.357, 21.921], [1.727, 2.681, 23.736], [5.588, 2.517, 16.422], [0.116, 2.868, 19.784], [0.622, 9.804, 16.845], [1.55, 1.42, 20.088], [8.731, 7.932, 23.738], [1.428, 4.185, 19.342], [5.229, 10.373, 23.682], [7.112, 3.132, 19.656], [10.481, 7.613, 21.921], [8.335, 3.482, 16.375], [3.382, 4.611, 17.063], [8.728, 10.373, 23.686], [5.377, 4.553, 17.267], [8.731, 1.245, 22.21], [3.48, 9.08, 23.309], [10.386, 7.907, 19.717], [1.73, 7.934, 23.739], [5.415, 6.675, 17.301], [2.98, 7.355, 17.96], [6.982, 10.33, 21.725], [3.479, 7.606, 21.924], [5.14, 7.346, 20.027], [8.961, 3.795, 19.036], [5.255, 3.141, 18.831], [3.298, 8.275, 19.712], [10.479, 2.364, 21.918], [2.335, 3.044, 15.994], [6.892, 5.009, 18.635], [6.981, 7.607, 21.922], [8.727, 5.122, 23.682], [1.809, 5.645, 18.107], [6.733, 9.191, 18.23], [9.354, 5.886, 14.476], [5.23, 2.681, 23.735], [3.476, 5.08, 21.729], [1.622, 0.364, 18.387], [5.642, 0.96, 19.923], [6.977, 5.081, 21.727], [3.479, 2.358, 21.922], [5.228, 5.122, 23.685], [3.478, 3.829, 23.312], [8.731, 2.681, 23.738], [1.727, 1.246, 22.207], [0.363, 10.437, 14.184], [5.23, 7.932, 23.736], [6.98, 3.828, 23.31], [1.73, 5.124, 23.692], [8.781, 0.692, 15.983], [6.912, 2.965, 14.721], [0.722, 4.667, 16.654], [9.859, 1.296, 14.671], [7.369, 1.522, 18.179], [8.635, 1.547, 20.224], [9.144, 5.269, 17.31], [9.93, 8.298, 15.172], [5.388, 4.21, 12.818], [3.052, 8.146, 13.18], [4.802, 10.415, 15.917], [0.628, 2.34, 15.33], [4.163, 8.306, 16.472], [8.114, 7.138, 17.187], [10.445, 1.749, 18.061], [0.014, 4.144, 14.232], [8.765, 9.131, 16.965], [3.489, 1.938, 14.75], [8.849, 1.996, 17.218], [8.282, 7.965, 13.097]]}, "structure_after_r2SCAN": {"cell_angstrom": [10.5, 10.5, 29.0], "elements": "Si O Si Si Si O O O O Si O O Si O O O O O Si O O Si O O Si Si O Si O Si O O O O Si O O Si O Si O O O Si Si O Si Si Si O Si O O O Si O O O O O O O O Si O O O O O Si O O O Hf Hf Hf Hf Hf Hf O Hf O Hf O O O O O Hf Hf O O O O Hf O O O Hf O O O O O Hf O O O O Hf Hf Hf Hf O O O O O O O O Hf O Hf O O O Hf O O O O Hf O O O O Hf O Hf O O Hf O O Lu O Al O O Lu O O Lu O O Lu O O Lu Lu O Al O", "tags": "11110110001110111110001100100110001001000111100100111100011001000011011112122121111121212221122221111212121121221211221111211221112211222222122211111111111111111111", "positions_angstrom": [[0.324, 9.281, 15.26], [7.956, 6.668, 19.984], [6.968, 7.93, 11.908], [2.694, 7.98, 9.377], [8.864, 7.868, 6.42], [10.147, 1.79, 11.816], [1.807, 8.042, 10.826], [5.533, 2.681, 6.757], [7.373, 4.471, 6.117], [2.384, 2.802, 8.972], [3.662, 6.973, 14.715], [9.24, 3.768, 10.333], [5.191, 5.397, 11.764], [10.433, 10.126, 8.648], [7.727, 0.471, 12.118], [8.701, 1.049, 9.858], [9.819, 7.466, 10.091], [3.252, 1.621, 9.726], [8.316, 7.365, 9.454], [9.747, 3.645, 5.468], [7.304, 3.575, 8.561], [9.928, 2.061, 5.848], [5.956, 9.06, 12.413], [1.781, 8.649, 15.076], [4.35, 5.27, 8.877], [6.373, 3.944, 7.267], [3.516, 9.38, 9.506], [0.784, 9.171, 7.636], [3.167, 4.187, 8.758], [9.396, 7.276, 13.659], [0.516, 4.216, 12.261], [6.188, 0.344, 5.738], [8.029, 0.079, 7.584], [1.421, 7.861, 8.321], [0.06, 3.237, 11.129], [2.064, 2.247, 7.509], [4.922, 0.519, 8.091], [4.093, 0.334, 14.305], [10.311, 8.581, 6.499], [8.949, 4.845, 6.25], [3.718, 6.763, 8.956], [0.285, 7.608, 12.717], [10.076, 9.746, 11.339], [8.529, 4.467, 9.114], [4.256, 0.364, 9.556], [1.906, 10.106, 6.952], [2.13, 1.106, 6.376], [9.165, 0.608, 11.348], [5.07, 1.144, 6.591], [5.334, 5.141, 7.608], [6.118, 0.157, 12.176], [6.374, 6.459, 12.044], [5.328, 0.476, 10.786], [7.866, 5.845, 9.629], [7.746, 10.481, 5.978], [3.649, 1.097, 5.792], [9.071, 6.394, 5.744], [5.173, 4.96, 10.224], [3.604, 9.731, 13.253], [9.815, 1.931, 7.477], [0.899, 1.515, 5.377], [5.548, 0.936, 13.545], [9.45, 4.824, 7.807], [9.256, 0.728, 8.416], [8.181, 7.773, 7.904], [7.981, 8.925, 5.538], [3.785, 6.124, 12.237], [8.57, 2.608, 14.082], [8.751, 1.072, 5.261], [0.176, 8.264, 11.188], [7.334, 8.276, 10.355], [1.101, 3.002, 9.896], [3.051, 9.71, 18.313], [6.27, 8.768, 23.238], [3.865, 5.131, 14.12], [8.02, 6.184, 22.139], [4.518, 0.932, 22.136], [4.311, 1.004, 17.817], [4.518, 6.181, 22.14], [2.166, 4.253, 14.485], [6.686, 10.213, 19.538], [-0.607, 6.914, 17.983], [6.062, 6.906, 18.727], [5.329, 4.651, 15.368], [1.017, 10.062, 23.607], [8.499, 9.267, 18.968], [9.773, 4.775, 21.66], [1.058, 6.629, 20.043], [9.769, 8.77, 23.239], [1.018, 6.182, 22.143], [9.765, 10.024, 21.654], [2.345, 1.492, 17.463], [0.802, 9.131, 19.546], [2.767, 10.019, 21.652], [9.769, 3.518, 23.24], [6.27, 2.045, 21.848], [1.016, 2.368, 23.664], [4.603, 2.446, 16.303], [-0.624, 2.676, 19.75], [0.049, 9.667, 16.815], [0.896, 1.302, 20.032], [8.02, 7.619, 23.666], [0.362, 4.155, 19.025], [4.518, 10.06, 23.609], [6.345, 2.954, 19.735], [9.77, 7.3, 21.848], [7.587, 3.283, 16.544], [2.668, 4.391, 17.11], [8.017, 10.061, 23.613], [4.666, 4.386, 17.3], [8.02, 0.932, 22.138], [2.769, 8.768, 23.237], [9.717, 7.786, 19.723], [1.018, 7.622, 23.667], [4.708, 6.474, 17.313], [2.281, 7.223, 17.862], [6.271, 10.018, 21.653], [2.768, 7.294, 21.851], [4.428, 7.125, 19.99], [8.162, 3.583, 19.182], [4.577, 2.904, 18.787], [2.586, 8.052, 19.658], [9.768, 2.052, 21.846], [2.25, 2.666, 15.775], [6.131, 4.831, 18.715], [6.27, 7.295, 21.849], [8.016, 4.81, 23.61], [1.062, 5.559, 17.84], [5.979, 8.957, 18.159], [9.045, 5.776, 13.888], [4.519, 2.368, 23.663], [2.765, 4.767, 21.657], [0.985, 0.233, 18.34], [4.921, 0.728, 19.91], [6.266, 4.769, 21.655], [2.768, 2.045, 21.849], [4.517, 4.81, 23.613], [2.767, 3.517, 23.24], [8.02, 2.369, 23.666], [1.016, 0.934, 22.135], [-0.139, 10.391, 14.207], [4.519, 7.619, 23.663], [6.269, 3.516, 23.238], [1.018, 4.811, 23.619], [8.251, 0.519, 15.959], [6.496, 2.924, 14.692], [-0.136, 4.94, 16.381], [9.464, 1.264, 14.824], [6.575, 1.243, 18.086], [7.899, 1.281, 20.156], [8.466, 5.086, 17.537], [9.648, 8.074, 15.081], [5.301, 4.178, 12.829], [2.636, 7.968, 13.154], [4.407, 10.26, 15.828], [0.351, 2.244, 15.42], [3.61, 8.207, 16.503], [7.397, 6.882, 17.114], [9.697, 1.548, 18.073], [-0.239, 4.098, 14.265], [8.343, 8.76, 16.904], [3.036, 1.534, 14.353], [8.099, 1.727, 17.244], [8.284, 8.077, 12.813]]}, "run_times": ["melt and quench of 2 cells with the learned potential PET-MAD, 64 runs (164 atoms): 2,341 to 5,345 s each on 4 vCPUs (AMD EPYC, Intel Xeon).", "r²SCAN relaxation, 128 runs (164 atoms): 129 to 1,800 s each on 16 vCPUs (AMD EPYC, Intel Xeon).", "HSE06 single point, 4 runs (164 atoms): 453 to 1,175 s each on 16 vCPUs (AMD EPYC, Intel Xeon)."]}